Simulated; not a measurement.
{"formula": "Nb3Ir", "space_group": "Pm-3n", "property": "Bader charges", "method": {"name": "r²SCAN, with Bader's analysis of the density", "program": "our DFT code", "known_error": "In our tests on over 100 crystals, our DFT code's and VASP's mean charges of an element differed by 0.01 e in the median, and by about 0.3 e at most, in perchlorates, where our DFT code's match a calculation with all the electrons."}, "notes": ["A Bader charge is not an oxidation state: in a salt it's usually smaller, and in an alloy it also counts how the atoms share the space.", "Our own script averages the atoms' charges, and gives any maximum of the density on a bond between two like atoms of a non-metal or metalloid to those atoms.", "Electrons between the atoms, as in an electride, count as an atom's unless the density has a maximum there.", "The values leave out spin–orbit coupling."], "structure": {"cell": {"a": 5.149}, "sites": [["Nb", "6c", 0.25, 0, 0.5], ["Ir", "2a", 0, 0, 0]], "relaxed_in": "r²SCAN", "starting_structure": "a measured one from the Crystallography Open Database"}, "values": {"mean_charges_e": {"Nb": 0.76, "Ir": -2.27}, "mean_basin_volumes_Å3": {"Nb": 14.8, "Ir": 23.8}}, "ground_state": {"method": "r²SCAN", "program": "our DFT code", "energy_above_hull_meV_per_atom": 0, "magnetic_order": "none"}, "run_times": {"this_property": ["Our DFT code, r²SCAN single point with Bader charges (8 atoms, 686 k-points): 13 s on 4 vCPUs (AMD EPYC)."]}}